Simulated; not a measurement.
{"formula": "TmRhIn", "space_group": "P-62m", "property": "Raman spectrum", "method": {"name": "harmonic modes at Γ, from force constants by perturbation theory in r²SCAN", "program": "Our DFT code, with our own scripts for the modes and their symmetries", "known_error": "In our tests on 8 metals, half of 23 measured Raman lines were met within 2.1%, but three were 13 to 15% off."}, "notes": ["The lines' areas aren't calculated.", "The k-points can move a metal's low modes far: in our tests a denser mesh raised one by half in one metal, and made a large imaginary one real in another.", "Our tests of these vibrations against measurement had no crystal with a partly filled 4f shell in the core.", "The remaining notes are on the crystal's structure and ground state.", "A real form can lie above another if it is made at high pressure or temperature. DFT can also misrank two forms, as r²SCAN puts rutile above anatase, and hcp Co above bcc.", "Tm is calculated as trivalent, with its 4f electrons held in the core, so their moment and levels are left out. Its PAW file is pslibrary's, regenerated with an added f projector that was set by agreement with VASP."], "caution": "Some of these results are doubtful; see the notes after them.", "values": {"lines_allowed_by_symmetry": 10, "strongest_line_cm-1": null, "strongest_line_percent_of_area": null, "strongest_line_efficiency_1e-9_per_cm_per_sr": null, "total_efficiency_1e-9_per_cm_per_sr": null, "lines": [{"frequency_cm-1": 67, "symmetry": "E′", "kinetic_energy_and_motion": "Rh 53%, In 38%"}, {"frequency_cm-1": 69, "symmetry": "E′", "kinetic_energy_and_motion": "Tm 88%"}, {"frequency_cm-1": 84, "symmetry": "A1′", "kinetic_energy_and_motion": "Tm 84%, In 16%"}, {"frequency_cm-1": 90, "symmetry": "E″", "kinetic_energy_and_motion": "Tm 96%"}, {"frequency_cm-1": 117, "symmetry": "E′", "kinetic_energy_and_motion": "Rh 48%, Tm 47%"}, {"frequency_cm-1": 127, "symmetry": "E″", "kinetic_energy_and_motion": "In 96%"}, {"frequency_cm-1": 130, "symmetry": "E′", "kinetic_energy_and_motion": "Rh 96%"}, {"frequency_cm-1": 152, "symmetry": "E′", "kinetic_energy_and_motion": "In 61%, Rh 30%"}, {"frequency_cm-1": 168, "symmetry": "A1′", "kinetic_energy_and_motion": "In 84%, Tm 16%"}, {"frequency_cm-1": 170, "symmetry": "E′", "kinetic_energy_and_motion": "In 58%, Rh 41%"}], "optical_modes_by_where_symmetry_allows_them": {"Raman": "2A1′ + 2E″", "infrared": "3A2″", "Raman and infrared": "6E′", "neither Raman nor infrared": "A1″ + 2A2′"}}, "structure": {"cell": {"a": 7.453, "c": 3.817}, "sites": [["Tm", "3f", 0.4054, 0, 0], ["Rh", "1a", 0, 0, 0], ["Rh", "2d", "1/3", "2/3", 0.5], ["In", "3g", 0.7404, 0, 0.5]], "relaxed_in": "r²SCAN", "starting_structure": "a measured one from the Crystallography Open Database"}, "ground_state": {"method": "r²SCAN", "program": "our DFT code", "energy_above_hull_meV_per_atom": 8, "magnetic_order_without_4f_moments": "none"}, "notes_on_the_results": {"notes": ["In r²SCAN the crystal has no gap, so any laser would be in resonance.", "Its harmonic spectrum, by frozen waves, has a mode of 40i cm⁻¹ at L, so the crystal may distort at 0 K, and all of this is for the undistorted structure.", "The remaining notes are on the crystal's structure and ground state.", "The crystal lies 8 meV per atom above another structure of this formula, one built by analogy with a form of LuRhIn, in space group Pnma."]}, "run_times": {"this_property": ["Our DFT code, r²SCAN DFPT Γ-point phonons with their ground state (9 atoms, 637 k-points): 19 min on 16 vCPUs (Intel Xeon)."]}}